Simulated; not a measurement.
{"material": "amorphous SiO₂/largely crystalline HfO₂ with an oxide layer of 75% Ge and 25% Po", "family": "dipole layers between amorphous silica and largely crystalline hafnia", "design": {"dopant": "Po", "codopant": "Ge", "share": 75}, "added_cations_1e14_per_cm2": {"Ge": 5.44, "Po": 1.81}, "method": "Learned potentials made this structure. NEP89 quenched the two films, and PET-MAD relaxed them, and then, with every mass set to 25 u, melted the middle of the stack at 5000 K, held it at 3200 K for 4.5 ps, cooled it to 1400 K in 9 ps and then to 100 K, and relaxed it. r²SCAN at 500 eV (PAW, Γ point, dipole correction) then relaxed it for up to 12 steps, towards 0.12 eV/Å. Atoms tagged 0 stayed where the potentials put them, and those tagged 2 moved as one body. The undoped stacks' and crystalline oxides' values were calculated beforehand in the DFT code, with the same PAW files. A threshold shift is the vacuum step of a blank, which is the same stack with a layer of HfO₂, less this stack's.", "check_against_measurements": "This method missed its check: for six elements, differences between mean shifts were 0.32 V off, where 0.25 was allowed and predicting no change gives 0.44. That supports a large change's direction, and not its size. The other quantities are unchecked. No measured shift was compared for Ge. No measured shift was compared for Po.", "limits": "There is no silicon channel, gate metal or fixed charge, and the layer was put at the interface by hand. The potentials have no explicit long-range electrostatics. PET-MAD's energies favour large dipoles more than r²SCAN's do, so it probably exaggerates differences between layers. The slab's free faces can set its gap. The melt's height is fixed by an assumed volume for each oxide, which the added thickness mostly repeats.", "note": "This is one small glass. Its step scatters from glass to glass by 0.6 to 1.2 V, depending on the layer, so only the mean of many is a prediction. A state's shares are as the DFT code divides it among the atoms, and another division would give other shares.", "zero_of_the_shifts": "The blank only adds HfO₂ to HfO₂, which should shift nothing, yet its vacuum step lies 0.26 ± 0.05 V from that of the stack with no layer, for an unknown cause. So the zero of these shifts is unsure by about that much, and those from the blank were mostly more negative than the measured ones.", "threshold_shift_of_all_cells_V": {"mean": -0.609, "standard_error": 0.074, "cells": 126, "mean_from_the_stack_with_no_layer": -0.348}, "r2SCAN": {"vacuum_step_hafnia_less_silica_eV": 0.481, "slab_gap_eV": 2.373, "highest_filled_state_shares": {"Si": 0.0, "O": 0.95, "Hf": 0.04, "Ge": 0.0, "Po": 0.0}, "lowest_empty_state_shares": {"Si": 0.04, "O": 0.47, "Hf": 0.04, "Ge": 0.01, "Po": 0.44}, "threshold_shift_V": -1.899, "largest_force_left_eV_per_angstrom": 0.113, "dopants": {"Ge": {"effective_coordination_number": 4.33, "oxygen_bond_angstrom": 1.791, "share_of_its_oxygens_on_Si": 0.21, "share_of_its_oxygens_on_Hf": 0.75}, "Po": {"effective_coordination_number": 3.38, "oxygen_bond_angstrom": 2.032, "share_of_its_oxygens_on_Si": 0.43, "share_of_its_oxygens_on_Hf": 0.57}}, "Si_O_Si_bridges": 40, "oxygens_on_one_Si": 15, "O_O_bonds": 0}, "structure_from_the_learned_potentials": {"cell_angstrom": [10.5, 10.5, 29.0], "elements": "Si O O Si Si Si Si O O Si Si O Si O O O O O O Si O O Si O O O O Si O Si O Si O O O O O O Si O O O Si O Si O Si Si O Si O Si Si O O Si O O O O O O O Si O Si O O O O O O O O O Hf Hf Hf O O O Hf O Hf O Hf O Hf Hf Hf O O O Hf O O Hf Hf O O Hf Hf O O O Hf O O Hf O O Hf O O O O O Hf Hf O O Hf O O Hf O O Hf Hf O O O O O O O O O O O Hf O O O O Ge Po Po O O O Ge O O O O O O Ge O Ge O O Ge O O O Ge", "tags": "000110000011010101110110011001011111011101001111100011011110010010101010121212222212222122112112112121211122111211212122112212222111211211211122111111111111111111111111", "positions_angstrom": [[0.76, 0.581, 5.832], [4.452, 4.374, 7.998], [8.65, 3.185, 6.721], [2.405, 3.86, 11.62], [9.912, 3.723, 10.414], [4.683, 7.5, 6.531], [5.706, 1.906, 5.924], [0.191, 9.733, 6.538], [2.17, 0.05, 5.179], [8.631, 1.666, 6.132], [6.042, 6.972, 10.526], [4.649, 6.446, 9.949], [9.533, 9.768, 7.681], [8.237, 9.07, 13.738], [4.379, 6.017, 5.918], [2.583, 7.954, 19.393], [1.183, 1.844, 6.757], [9.734, 2.052, 10.415], [7.602, 5.259, 13.884], [8.875, 8.873, 12.22], [5.341, 3.475, 5.659], [5.799, 10.236, 9.304], [6.132, 5.38, 13.317], [3.704, 10.429, 7.434], [3.813, 7.754, 7.887], [5.326, 8.559, 11.152], [9.44, 7.377, 12.16], [9.352, 4.511, 7.324], [2.787, 3.875, 6.021], [4.569, 3.784, 16.312], [4.206, 8.718, 5.541], [8.351, 8.218, 15.159], [9.975, 10.031, 9.205], [5.548, 3.872, 13.08], [7.908, 1.965, 15.789], [6.204, 0.797, 11.73], [7.197, 1.58, 5.381], [7.672, 9.131, 11.073], [3.172, 4.431, 9.009], [6.336, 6.187, 11.869], [8.646, 0.603, 7.374], [3.568, 4.122, 10.522], [1.56, 3.396, 6.968], [2.054, 3.38, 8.513], [3.354, 7.12, 9.264], [2.76, 4.797, 12.864], [3.665, 8.804, 11.562], [2.824, 1.087, 10.807], [2.813, 8.231, 10.312], [7.62, 7.162, 7.68], [9.89, 1.242, 5.138], [4.726, 0.668, 8.464], [6.322, 9.99, 10.841], [1.045, 8.89, 14.561], [8.622, 8.436, 7.677], [10.291, 0.5, 10.461], [7.079, 6.996, 9.274], [3.812, 1.427, 9.575], [2.653, 2.264, 11.924], [9.582, 4.357, 8.92], [0.354, 4.46, 6.689], [3.564, 10.406, 11.647], [4.675, 0.869, 5.204], [4.265, 4.461, 6.373], [9.833, 10.177, 11.805], [3.661, 10.243, 5.809], [2.388, 5.878, 8.96], [8.454, 5.859, 7.096], [0.954, 4.041, 10.952], [5.608, 1.663, 7.541], [9.025, 4.466, 11.508], [6.298, 7.531, 6.793], [2.808, 5.294, 19.437], [6.654, 1.551, 23.859], [7.697, 9.023, 19.595], [5.216, 1.55, 22.334], [5.911, 10.378, 19.456], [10.472, 5.045, 22.329], [6.329, 10.299, 22.047], [9.099, 5.044, 23.798], [3.803, 6.805, 21.854], [10.466, 1.549, 22.331], [1.102, 10.416, 19.185], [5.214, 8.551, 22.339], [3.801, 10.303, 21.851], [7.802, 10.298, 23.432], [9.061, 3.29, 21.846], [0.502, 7.296, 15.867], [7.804, 6.797, 23.432], [7.805, 3.294, 23.43], [4.346, 3.266, 17.805], [0.759, 5.736, 14.398], [3.843, 8.555, 23.811], [8.313, 7.048, 19.793], [5.118, 1.588, 20.178], [9.054, 6.8, 21.847], [0.52, 10.477, 16.017], [9.39, 10.201, 19.629], [1.402, 8.55, 23.859], [0.017, 3.164, 18.302], [2.552, 6.8, 23.436], [9.165, 3.436, 19.722], [6.338, 3.298, 22.038], [10.175, 1.573, 20.227], [8.754, 6.368, 17.939], [1.191, 6.377, 19.345], [1.088, 3.297, 22.038], [6.66, 5.046, 23.859], [3.918, 3.36, 19.731], [2.883, 0.069, 15.05], [5.107, 5.003, 20.244], [2.554, 3.297, 23.433], [5.135, 6.293, 14.27], [0.908, 6.277, 17.469], [1.081, 6.799, 22.046], [5.12, 8.627, 20.202], [1.079, 10.3, 22.045], [4.457, 6.79, 19.427], [2.55, 10.301, 23.435], [9.095, 8.549, 23.802], [7.816, 4.955, 19.877], [4.645, 0.309, 16.146], [3.845, 1.55, 23.808], [3.81, 3.296, 21.85], [7.201, 5.174, 17.903], [6.33, 6.8, 22.048], [1.408, 5.047, 23.859], [10.466, 8.55, 22.331], [5.221, 5.047, 22.335], [10.368, 5.111, 20.229], [4.737, 2.339, 15.483], [1.585, 8.911, 16.99], [9.051, 10.3, 21.845], [5.892, 4.735, 16.346], [3.983, 10.16, 18.106], [6.655, 8.549, 23.862], [6.44, 6.76, 18.897], [7.743, 1.026, 19.406], [1.402, 1.553, 23.86], [9.444, 0.51, 17.62], [9.431, 5.537, 13.228], [1.586, 1.275, 17.067], [3.848, 5.048, 23.804], [9.095, 1.544, 23.804], [9.207, 6.855, 14.905], [2.491, 5.454, 14.465], [8.756, 2.025, 13.964], [5.008, 1.83, 13.32], [1.398, 0.602, 10.352], [9.831, 3.662, 14.053], [4.475, 6.864, 17.343], [7.884, 1.46, 17.533], [7.82, 3.185, 18.079], [6.941, 7.83, 15.868], [4.502, 8.796, 15.448], [3.306, 8.202, 12.965], [2.307, 2.308, 19.706], [2.673, 7.048, 15.227], [1.04, 1.786, 18.681], [3.238, 4.416, 15.615], [2.394, 9.434, 18.475], [5.806, 0.354, 14.435], [9.475, 8.911, 16.132], [5.261, 7.211, 15.832], [6.314, 0.479, 17.434], [10.158, 8.219, 20.019], [10.333, 0.954, 14.456], [2.836, 8.806, 14.593]]}, "structure_after_r2SCAN": {"cell_angstrom": [10.5, 10.5, 29.0], "elements": "Si O O Si Si Si Si O O Si Si O Si O O O O O O Si O O Si O O O O Si O Si O Si O O O O O O Si O O O Si O Si O Si Si O Si O Si Si O O Si O O O O O O O Si O Si O O O O O O O O O Hf Hf Hf O O O Hf O Hf O Hf O Hf Hf Hf O O O Hf O O Hf Hf O O Hf Hf O O O Hf O O Hf O O Hf O O O O O Hf Hf O O Hf O O Hf O O Hf Hf O O O O O O O O O O O Hf O O O O Ge Po Po O O O Ge O O O O O O Ge O Ge O O Ge O O O Ge", "tags": "000110000011010101110110011001011111011101001111100011011110010010101010121212222212222122112112112121211122111211212122112212222111211211211122111111111111111111111111", "positions_angstrom": [[0.76, 0.581, 5.832], [4.452, 4.374, 7.998], [8.65, 3.185, 6.721], [2.453, 3.83, 11.628], [9.962, 3.726, 10.4], [4.683, 7.5, 6.531], [5.706, 1.906, 5.924], [0.191, 9.733, 6.538], [2.17, 0.05, 5.179], [8.631, 1.666, 6.132], [6.096, 6.948, 10.504], [4.685, 6.432, 9.952], [9.533, 9.768, 7.681], [8.38, 9.052, 13.61], [4.379, 6.017, 5.918], [3.003, 7.968, 19.184], [1.183, 1.844, 6.757], [9.866, 2.051, 10.376], [7.817, 5.254, 13.808], [8.993, 8.842, 12.099], [5.341, 3.475, 5.659], [5.806, 10.182, 9.216], [6.344, 5.308, 13.237], [3.704, 10.429, 7.434], [3.813, 7.754, 7.887], [5.44, 8.542, 11.074], [9.594, 7.367, 11.994], [9.352, 4.511, 7.324], [2.787, 3.875, 6.021], [4.862, 3.762, 16.16], [4.206, 8.718, 5.541], [8.577, 8.229, 15.029], [10.025, 10.03, 9.173], [5.837, 3.78, 12.971], [8.188, 2.033, 15.591], [6.347, 0.809, 11.55], [7.197, 1.58, 5.381], [7.784, 9.104, 10.95], [3.181, 4.421, 9.016], [6.48, 6.14, 11.793], [8.646, 0.603, 7.374], [3.6, 4.08, 10.508], [1.56, 3.396, 6.968], [2.054, 3.38, 8.513], [3.389, 7.107, 9.268], [2.933, 4.702, 12.867], [3.787, 8.794, 11.501], [2.874, 1.059, 10.798], [2.874, 8.249, 10.284], [7.62, 7.162, 7.68], [9.89, 1.242, 5.138], [4.726, 0.668, 8.464], [6.44, 9.971, 10.724], [1.302, 8.934, 14.402], [8.622, 8.436, 7.677], [10.383, 0.493, 10.417], [7.108, 6.969, 9.243], [3.853, 1.451, 9.572], [2.644, 2.224, 11.9], [9.582, 4.357, 8.92], [0.354, 4.46, 6.689], [3.68, 10.393, 11.593], [4.675, 0.869, 5.204], [4.265, 4.461, 6.373], [9.909, 10.188, 11.743], [3.661, 10.243, 5.809], [2.411, 5.872, 8.98], [8.454, 5.859, 7.096], [0.996, 4.094, 10.975], [5.608, 1.663, 7.541], [9.046, 4.423, 11.482], [6.298, 7.531, 6.793], [3.246, 5.269, 19.231], [7.125, 1.542, 23.598], [8.133, 9.024, 19.355], [5.687, 1.541, 22.072], [6.338, 10.365, 19.242], [10.943, 5.037, 22.068], [6.799, 10.29, 21.785], [9.57, 5.036, 23.536], [4.274, 6.797, 21.592], [10.937, 1.541, 22.069], [1.467, 10.416, 18.903], [5.685, 8.543, 22.078], [4.272, 10.294, 21.59], [8.272, 10.29, 23.17], [9.532, 3.281, 21.584], [0.74, 7.33, 15.749], [8.275, 6.789, 23.17], [8.276, 3.286, 23.168], [4.748, 3.09, 17.594], [0.987, 5.761, 14.314], [4.314, 8.546, 23.55], [8.75, 7.055, 19.535], [5.563, 1.579, 19.928], [9.525, 6.791, 21.585], [0.764, 10.534, 15.835], [9.812, 10.208, 19.41], [1.873, 8.542, 23.597], [0.431, 3.192, 18.027], [3.022, 6.791, 23.174], [9.603, 3.462, 19.468], [6.808, 3.29, 21.777], [10.602, 1.594, 19.95], [9.154, 6.382, 17.642], [1.65, 6.37, 19.154], [1.559, 3.289, 21.777], [7.131, 5.037, 23.598], [4.34, 3.34, 19.512], [3.315, 0.134, 14.67], [5.579, 4.968, 19.96], [3.024, 3.289, 23.171], [5.344, 6.245, 14.159], [1.304, 6.32, 17.291], [1.552, 6.791, 21.784], [5.56, 8.621, 19.956], [1.55, 10.292, 21.784], [4.899, 6.781, 19.248], [3.02, 10.292, 23.174], [9.566, 8.541, 23.54], [8.262, 4.997, 19.616], [4.949, 0.351, 15.994], [4.315, 1.542, 23.546], [4.281, 3.288, 21.588], [7.587, 5.187, 17.668], [6.8, 6.792, 21.786], [1.879, 5.038, 23.597], [10.936, 8.542, 22.07], [5.692, 5.038, 22.073], [10.81, 5.106, 19.974], [4.924, 2.352, 15.262], [1.964, 8.971, 16.728], [9.522, 10.292, 21.583], [6.188, 4.693, 16.173], [4.335, 10.17, 17.884], [7.126, 8.54, 23.6], [6.853, 6.778, 18.644], [8.151, 1.011, 19.169], [1.873, 1.544, 23.598], [9.812, 0.569, 17.348], [9.638, 5.535, 13.151], [1.966, 1.297, 16.781], [4.319, 5.04, 23.542], [9.566, 1.536, 23.543], [9.445, 6.89, 14.737], [2.71, 5.45, 14.446], [9.011, 2.05, 13.8], [5.168, 1.779, 13.191], [1.488, 0.52, 10.288], [10.097, 3.676, 13.913], [4.767, 6.834, 17.183], [8.231, 1.486, 17.325], [8.206, 3.198, 17.877], [7.188, 7.809, 15.741], [4.783, 8.815, 15.306], [3.525, 8.14, 12.885], [2.73, 2.285, 19.438], [2.916, 7.068, 15.123], [1.449, 1.813, 18.414], [3.486, 4.437, 15.596], [2.764, 9.419, 18.25], [6.181, 0.457, 14.259], [9.719, 8.933, 15.969], [5.511, 7.211, 15.681], [6.684, 0.473, 17.194], [10.596, 8.212, 19.739], [10.59, 0.983, 14.25], [3.091, 8.833, 14.493]]}, "run_times": ["melt and quench of 2 cells with the learned potential PET-MAD, 64 runs (168 atoms): 3,401 to 5,595 s each on 4 vCPUs (AMD EPYC, Intel Xeon).", "r²SCAN relaxation, 128 runs (168 atoms): 415 to 2,333 s each on 16 vCPUs (AMD EPYC, Intel Xeon).", "HSE06 single point, 4 runs (168 atoms): 967 to 1,011 s each on 16 vCPUs (AMD EPYC)."]}